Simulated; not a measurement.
{"step": "HCl* → Cl* + H*", "covered_by": "CH*, 4 in the cell, or 3.2 a nm²", "face": "tetragonal MoSi₂(112)", "about": "Part of a network of reactions for the thermal atomic layer deposition of MoSi2 on itself. The slab was cut from the crystal at rev-vdW-DF2's lattice (a = 3.215, c = 7.867 Å), and is 8.3 Å thick, with its lowest 57% of atoms held and Si outermost. In rev-vdW-DF2 it had the lowest surface energy of 19 endings of 9 low-index faces that aren't polar, each in its smallest cell, at chemical potentials midway between those of the film's equilibria with its two neighbouring solids. In rev-vdW-DF2's tests of this slab with Cl, CO and an adatom, a finer k-mesh than the energies' moved an energy of adsorption by up to 0.02 eV (1.8%), a wider cell (where the site was the same) by 0.03 eV (2.3%), and more held layers by 0.09 eV (7.4%), where the percentages are of those energies' mean size. Its outer atoms shift off their symmetric places, in patterns that lie within 0.02 eV a cell of one another. The film is taken to be this form of the crystal, though it may grow in another, or be amorphous.", "method": "Plane-wave PAW DFT in our DFT code. rev-vdW-DF2 made the structures and vibrations, from starts that learned potentials proposed, and r²SCAN+rVV10, optB88-vdW and RPBE are single points on those structures. optB88-vdW is close kin to rev-vdW-DF2, so their agreement shows little. RPBE has no dispersion, so it binds large fragments too weakly, to the slab and to each other. A star marks what is adsorbed. Energies are electronic, with no zero-point energy unless they say so. PET-MAD ran with D3 dispersion. The slab is Mo24Si60, with its lowest 48 atoms held, in a cell of 1.24 nm² by 25 Å, with a dipole correction. Its k-mesh is 2×2 shifted for structures and 3×3 for energies, which are extrapolated from a Gaussian smearing of 0.2 eV. Each energy had a search for lower electronic states. rev-vdW-DF2's also tested for a magnet, and the other methods have spin only where it found one. In a bond or a structure the slab's atoms are marked (s) and the layer's (l), and z is from the slab's highest atom under the layer alone. Atoms count as bonded within 1.22 times the sum of their covalent radii plus 0.1 Å, and hollows of different stacking aren't told apart. Wavenumbers are with the slab held still, so by the reduced mass the stretch of a bond to one of its atoms is too low, by up to about half where that atom is much the lighter. The layer is held still too, so the stretch of a heavy atom's bond to one of its light atoms can be several times too low. The layer's copies are spectators, and whatever the equation names is added to them. Every structure has that same count, which stay whole on the slab but are arranged anew, and its energy is taken against the layer alone, as its own search arranged it, which needn't be the lowest way. What is added can squeeze the spectators into the rest of a small cell, which can cost more than on a wide face at this coverage. Only a metal atom that is added, bare or in a complex, may bond to spectators, and not if one of its ligands is their like. Any other bond to one counts as another species, and so as another step. Whether such a layer would form, or last at a process's temperature, isn't tested here. Each reactant and product is at its lowest found, in a cell of its own with the whole layer.", "the_layer_alone_in_rev-vdW-DF2": {"copies_by_their_bonds": {"C to 1 Mo and 2 Si": 4}}, "search": "The learned potential PET-MAD began 18 scans and 40 guesses with the bonds half made, tried tops in 112 further arrangements of the spectators, and refined the lowest. DFT tried 4 of its lowest paths, and a lower one may exist. Moves between sites, of the spectators too, are taken to be faster than the step.", "known_errors": ["Against 15 barriers of small molecules on Ru, Rh, Ir and NiAl, derived from measurements (three are those of functionals that match molecular beams, one of them RPBE), the mean absolute error was 0.41 eV (46% of the mean size) in rev-vdW-DF2, 0.50 (55%) in r²SCAN+rVV10, 0.35 (39%) in optB88-vdW and 0.16 (18%) in RPBE. On average rev-vdW-DF2 put the 7 from the gas 0.56 eV (77%) too low, the 5 splittings on the surface 0.29 eV (31%) too low and the 3 recombinations 0.28 eV (22%) too high. In rev-vdW-DF2, 29 differences between them of over 0.2 eV (0.87 on average) were 58% off, and 86% had the right sign. So rev-vdW-DF2 missed our pass mark (0.2 eV and 25%, with differences under 50% off and 85% right in sign). RPBE met it. Trends between faces are barely tested. No measured case had a halogen, a precursor or a large ligand, or was on Mo or a silicide.", "That check is of clean faces. Among spectators only two values were checked, water's binding among O on Ru and CO's barrier to burning among O on Rh (with 0.44 of a layer, against the measured 0.5), and the mean absolute error was 0.18 eV (20% of the mean size) in rev-vdW-DF2, 0.33 (37%) in r²SCAN+rVV10, 0.18 (21%) in optB88-vdW and 0.27 (30%) in RPBE. These are too few for a pass.", "A lower arrangement may exist. A fragment that is no step's reactant has seldom had such a start.", "Of 161 random states and tops on covered faces, a search twice as long from another seed found one lower by over 0.1 eV for 29 (18%), by 1.12 eV at most, and only a higher one for 25. It found one for 1 of the 2 that had none.", "In 14 random cases with no spin in the narrower cells, VASP's r²SCAN+rVV10 gave the saddles' heights over their two ends within 0.008 eV of this program's on average (1.0% of their mean size), and 0.04 eV at worst."], "outcome": "The top is a saddle that was converged on DFT's forces, with a negative curvature along its mode. DFT relaxations from its two sides gave the structures before and after it. Those could stop at 0.05 eV/Å, so either may be a shelf and no true minimum.", "top_above_the_reactants_eV": {"covered": {"rev-vdW-DF2": 0.03, "r²SCAN+rVV10": 0.07, "optB88-vdW": 0.03, "RPBE": 0.07, "range": "0.04 eV, of values near zero (0.04 eV without RPBE)"}, "clean": {"rev-vdW-DF2": 0.21, "r²SCAN+rVV10": 0.24, "optB88-vdW": 0.25, "RPBE": 0.28}}, "top_above_the_free_molecule_eV": {"covered": {"rev-vdW-DF2": -0.26, "r²SCAN+rVV10": -0.23, "optB88-vdW": -0.3, "RPBE": 0.08, "range": "0.38 eV, 175% of their mean size (0.07 eV without RPBE)", "signs": "differ, but only by RPBE's"}, "clean": {"rev-vdW-DF2": -0.06, "r²SCAN+rVV10": -0.05, "optB88-vdW": -0.05, "RPBE": 0.29}}, "top_above_the_products_eV": {"covered": {"rev-vdW-DF2": 2.14, "r²SCAN+rVV10": 2.38, "optB88-vdW": 2.2, "RPBE": 2.13, "range": "0.25 eV, 11% of their mean size (0.24 eV without RPBE)"}, "clean": {"rev-vdW-DF2": 1.96, "r²SCAN+rVV10": 2.19, "optB88-vdW": 2.05, "RPBE": 2.02}}, "reaction_energy_eV": {"covered": {"rev-vdW-DF2": -2.11, "r²SCAN+rVV10": -2.32, "optB88-vdW": -2.17, "RPBE": -2.06, "range": "0.26 eV, 12% of their mean size (0.21 eV without RPBE)", "signs": "agree"}, "clean": {"rev-vdW-DF2": -1.75, "r²SCAN+rVV10": -1.94, "optB88-vdW": -1.8, "RPBE": -1.74}}, "rise_of_the_top_from_the_clean_face_eV": {"rev-vdW-DF2": -0.21, "r²SCAN+rVV10": -0.19, "optB88-vdW": -0.25, "RPBE": -0.21, "range": "0.06 eV, 28% of their mean size (0.06 eV without RPBE)", "signs": "agree"}, "rates": {"about": "By transition-state theory, at kT/h over the highest in free energy of the top and the two sides, with no tunnelling, diffusion or count of equivalent paths. Where two fragments meet, a constant is per site, and is to be multiplied by both coverages. The adsorbate's atoms vibrate harmonically on a rigid slab, with imaginary modes and those under 50 cm⁻¹ raised to that, which understates the entropy of what is loosely bound. They leave out the layer's own vibrations and the entropy of its arrangements.", "°C": [200, 300, 400], "forward": {"rev-vdW-DF2_zero_point_change_to_the_top_eV": -0.04, "rev-vdW-DF2_prefactor_over_the_top_at_300_°C_per_s": "5.1e+11", "log10_rate_constant_per_s": {"rev-vdW-DF2": [11.9, 11.8, 11.8], "r²SCAN+rVV10": [11.5, 11.5, 11.5], "optB88-vdW": [11.9, 11.8, 11.8], "RPBE": [11.5, 11.5, 11.5], "range": [0.4, 0.3, 0.3], "range_without_RPBE": [0.4, 0.3, 0.3]}}, "backward": {"rev-vdW-DF2_zero_point_change_to_the_top_eV": -0.06, "rev-vdW-DF2_prefactor_over_the_top_at_300_°C_per_s": "8.9e+12", "log10_rate_constant_per_s": {"rev-vdW-DF2": [-9.2, -5.3, -2.6], "r²SCAN+rVV10": [-11.8, -7.5, -4.4], "optB88-vdW": [-9.9, -5.9, -3.1], "RPBE": [-9.1, -5.2, -2.5], "range": [2.7, 2.3, 1.9], "range_without_RPBE": [2.6, 2.2, 1.8]}}, "from_the_gas": {"about": "Of an ideal gas that is trapped at every collision, and then either leaves or takes this step, on 15 sites a nm². It assumes a free way to where the path begins, which may be a ready hole in the layer, so the real chance may be orders of magnitude lower.", "collisions_per_site_and_s_at_10_Pa": [13000.0, 12000.0, 11000.0], "log10_chance_per_collision_if_the_way_in_is_free": {"rev-vdW-DF2": [-0.1, -0.2, -0.4], "r²SCAN+rVV10": [-0.2, -0.4, -0.5], "optB88-vdW": [0.0, -0.1, -0.2], "RPBE": [-3.0, -2.9, -2.7], "range": [3.0, 2.8, 2.5], "range_without_RPBE": [0.2, 0.3, 0.3]}}}, "in_rev-vdW-DF2": {"apart": {"HCl*": "no bond to the slab", "Cl*": "Cl to 1 Si", "H*": "H to 1 Si"}, "along_the_path": {"before": {"eV_against_the_top_on_the_structures_mesh": -0.06, "parting_Cl1–H2_Å": 1.32, "bonded": "no bond to the slab"}, "top": {"eV_against_the_top_on_the_structures_mesh": 0.0, "parting_Cl1–H2_Å": 1.42, "bonded": "no bond to the slab"}, "after": {"eV_against_the_top_on_the_structures_mesh": -1.75, "parting_Cl1–H2_Å": 3.41, "bonded": "Cl to 1 Si; H to 1 Si"}}, "at_the_top": {"bonds_to_the_slab_Å": "none, and the nearest contact is 2.10 Å", "own_bonds_Å": {"Cl1–H2": 1.42}, "bader_charge_e": -0.18, "bader_charges_e": {"Cl1": -0.4, "H2": 0.22}, "work_function_eV": {"the_layer_alone": 4.19, "with_it": 4.5}, "wavenumbers_cm-1": "54i 41 80 570 625 1201", "to_the_nearest_spectators_Å": ["H2–H(l) 3.58", "Cl1–C(l) 3.72", "Cl1–H(l) 3.87"], "structure_Å": "Cl1 0.00 0.00 2.47; H2 0.70 -0.96 1.69; H(l) 4.27 -0.97 1.50; C(l) -3.08 0.74 0.51; H(l) -0.31 3.73 1.49"}}, "doubts": ["The barrier to getting through the layer from the gas has no estimate here, and may be what limits this step."], "run_times": ["a search for a fragment's layers with the learned potential PET-MAD (120 atoms): 2,987 s on 16 vCPUs (AMD EPYC).", "anneals by molecular dynamics, and relaxations with a learned potential, and not DFT (92 atoms): 129 s on one shared H100.", "relaxations with a learned potential, and not DFT (92 atoms): 1 s on one shared H100.", "rev-vdW-DF2 relaxation of a slab in our DFT code, 5 runs (92 atoms): 71 to 98 s each on 16 vCPUs (AMD EPYC).", "rev-vdW-DF2 single point on a slab in our DFT code, with a search for lower electronic states, 3 runs (92 to 94 atoms): 34 to 344 s each on 16 vCPUs (AMD EPYC).", "a search for a fragment's poses with the learned potential PET-MAD (86 atoms): 168 s on 16 vCPUs (AMD EPYC).", "a search for a step's saddles with the learned potential PET-MAD, 2 runs (86 to 94 atoms): 875 to 1,138 s each on 16 vCPUs (AMD EPYC).", "a search for a fragment's poses among spectators with the learned potential PET-MAD (94 atoms): 169 s on 16 vCPUs (AMD EPYC).", "rev-vdW-DF2 search for a saddle and its ends in our DFT code, with the learned potential PET-MAD choosing the steps (94 atoms): 1,742 s on 16 vCPUs (AMD EPYC).", "r²SCAN+rVV10 single point on a slab in our DFT code, with a search for lower electronic states, 2 runs (92 to 94 atoms): 145 to 150 s each on 16 vCPUs (AMD EPYC).", "optB88-vdW single point on a slab in our DFT code, with a search for lower electronic states, 2 runs (92 to 94 atoms): 59 to 116 s each on 16 vCPUs (AMD EPYC, Intel Xeon).", "RPBE single point on a slab in our DFT code, with a search for lower electronic states, 2 runs (92 to 94 atoms): 47 to 78 s each on 16 vCPUs (AMD EPYC, Intel Xeon).", "rev-vdW-DF2 force constants of an adsorbate by finite differences in our DFT code (94 atoms): 221 s on 16 vCPUs (AMD EPYC)."]}